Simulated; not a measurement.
{"formula": "Ti6Sn2P", "space_group": "P-62m", "property": "surface energy and work function", "of": {"face": "(0 0 0 1)", "terminations": ["Ti3P, with Ti3Sn2 at 1.78 Å beneath it as cut", "Ti3Sn2, with Ti3P at 1.78 Å beneath it as cut"]}, "method": {"name": "r²SCAN on a slab", "program": "dft", "known_error": "In our r²SCAN tests, work functions were 0.2 eV too low on average and up to 0.7 (37 faces of 16 crystals), and five elements' mean surface energies within 21% of measurement; compounds' are untested."}, "notes": ["The surface stress is rough: in our test on one face of a metal, it went from 0.8 to 1.9 N/m with the mesh and the thickness.", "The cut breaks 20.4 Ti–Ti (2.94 to 3.30 Å), 13.6 Ti–Sn (2.87 Å) and 6.8 Ti–P (2.46 Å) bonds per nm², for the two new faces together.", "The slab's two sides differ, so its energy and stress are their means, and any pair of numbers is in the order of the terminations.", "The slab is bare and stoichiometric. A learned potential (PET-OMat) chose its cut and starting positions, from which r²SCAN relaxed it, with its middle held. A reconstruction may have been missed, and no other thickness was tried.", "The values leave out spin–orbit coupling."], "structure": {"cell": {"a": 7.143, "c": 3.557}, "sites": [["Ti", "3f", 0.2371, 0, 0], ["Ti", "3g", 0.6265, 0, 0.5], ["Sn", "2c", "1/3", "2/3", 0], ["P", "1b", 0, 0, 0.5]], "relaxed_in": "r²SCAN", "starting_structure": "a calculated one from the Open Quantum Materials Database", "slab": {"atoms": 27, "thickness_A": 10.7, "surface_cell": {"a": 7.14, "b": 7.14, "gamma": 120.0}}}, "values": {"mean_surface_energy_J_per_m2": 2.03, "work_function_eV": [2.71, 4.22], "mean_tensile_surface_stress_averaged_over_directions_N_per_m": 0.6, "outer_atoms_move_out_from_slab_middle_A": [{"Ti": -0.24, "P": 0.0}, {"Ti": -0.04, "Sn": 0.07}]}, "ground_state": {"method": "r²SCAN", "program": "dft", "energy_above_hull_meV_per_atom": 0, "magnetic_order": "none"}, "run_times": {"this_property": ["The learned potential PET-OMat, first guess at the structure, which DFT may not use (9 atoms): 9 s on 4 vCPUs (AMD EPYC).", "The learned potential PET-OMat, screening and relaxations of candidate slabs, 3 runs (at most 112 atoms): from 29 s (1 face) to 2.8 min (9 faces) on 16 vCPUs, summing to 4.1 min.", "r²SCAN relaxation in a fixed cell, 3 runs (27 atoms, cell with vacuum, 5 steps): from 24 s (36 k-points) to 75 s (33 k-points) on 16 vCPUs, summing to 2.3 min.", "r²SCAN single point, 3 runs (27 atoms, cell with vacuum): from 21 s (64 k-points) to 39 s (80 k-points) on 16 vCPUs (AMD EPYC), summing to 94 s.", "r²SCAN single point, 3 runs (9 atoms): from 36 s (1,216 k-points) to 2.5 min (1,520 k-points) on 4 vCPUs (Intel Xeon), summing to 4.7 min.", "Together these used 2.4 vCPU-hours.", "These runs were for 3 cuts of its faces together."]}}